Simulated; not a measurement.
{"formula": "MgZn10Ga2", "space_group": "Fmmm", "property": "orbital make-up of the electronic states", "method": {"name": "r²SCAN, with Löwdin's projections of the states", "program": "our DFT code", "known_error": "In our tests on 61 crystals, our DFT code and VASP agreed within 0.05 eV on a centre and 1 point on a share nine times in ten, but another choice of orbitals often changes a share by 10 to 60% of itself, and typically moves a centre by 0.1 eV, or by 0.3 for an early metal's d and 0.7 for a metal's p."}, "notes": ["Our DFT code projects the states on free atoms' orbitals, made orthogonal by Löwdin's method, and our own script averages over energy, so counts and shares are approximate.", "A shell's centre is the mean energy of the middle 80% of its filled states, over all its element's atoms, and its marks are the means around their 10% and 90% points. Its count includes its share of the bonds, so a formally empty shell has one too.", "In our tests against measurement (in arXiv:1505.05245 and arXiv:2007.11150), r²SCAN put the d states of Zn and Cd 1.6 to 3.2 eV too high.", "Energies are from the Fermi level, and states are counted down to −17 eV. A shell may have gaps between its marks, so its centre is a mean and needn't be a level. Weight in a distant band can pull a mark far out, and the centre too.", "Densities of states are of both spins, and are converged to about 5%, except beside narrow peaks and in dips. Those at the Fermi level are averaged over about 0.1 eV, so beside a steep edge they take in its tail."], "caution": "Some of these results are doubtful; see the notes after them.", "values": {"filled_shells": {"Zn 3d": {"electrons_per_atom": 10.0, "centre_eV": -7.98, "lower_mark_eV": -8.6, "upper_mark_eV": -7.4}, "Ga 4s": {"electrons_per_atom": 1.5, "centre_eV": -7.02, "lower_mark_eV": -11.0, "upper_mark_eV": -1.6}, "Ga 4p": {"electrons_per_atom": 3.3, "centre_eV": -4.48, "lower_mark_eV": -9.0, "upper_mark_eV": -1.1}}, "states_at_the_fermi_level_per_eV_per_atom": 0.25, "mean_states_per_eV_per_atom_in_ranges_from_the_fermi_level": {"−1.5 to 0 eV": 0.27, "−0.3 to 0 eV": 0.26, "0 to 0.3 eV": 0.26, "0 to 1.5 eV": 0.29}, "shares_at_the_fermi_level_percent": {"Ga 4p": 15, "Ga 4s": 6, "Zn 3d": 2, "the rest": 77}, "states_at_the_fermi_level_per_eV_per_atom_of_its_element": {"Zn 3d": 0.008, "Ga 4s": 0.099, "Ga 4p": 0.24}}, "structure": {"cell": {"a": 5.325, "b": 12.229, "c": 12.444}, "sites": [["Mg", "4a", 0, 0, 0], ["Zn", "8e", 0.25, 0.25, 0], ["Zn", "16m", 0, 0.1102, 0.3926], ["Zn", "16m", 0, 0.1788, 0.1743], ["Ga", "8d", 0.25, 0, 0.25]], "relaxed_in": "r²SCAN", "starting_structure": "a calculated one from the Alexandria database"}, "ground_state": {"method": "r²SCAN", "program": "our DFT code", "energy_above_hull_meV_per_atom": 90, "magnetic_order": "none"}, "notes_on_the_results": {"notes": ["Within 1.5 eV of the Fermi level the density of states, per eV and atom and averaged over about 0.1 eV, is highest (0.34) at +1.25 eV. Within 1.5 eV of the Fermi level it is lowest (0.24) at the lower end of that range.", "The rest of the states lies in shells that aren't named, such as most elements' outer s, or in no orbital, as between the atoms. At the Fermi level it is so large that the named shells are a poor description. Most metals' empty p shells aren't projected on, so their neighbours' counts and shares take in part of that weight."]}, "run_times": {"this_property": ["Our DFT code, r²SCAN single point with density of states (13 atoms, 8×8×8 k-mesh, 15×15×15 k-mesh for the density of states): 52 s on 16 vCPUs (AMD EPYC)."]}}